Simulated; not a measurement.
{"formula": "Ti2Mn2C3", "space_group": "C2/m", "property": "electric field gradients and quadrupole couplings", "method": {"name": "r²SCAN", "program": "dft", "known_error": "In our tests on 74 crystals, none a known magnet or with a U, 83 quadrupole couplings lay typically 10% from the measured ones, but small ones can be far off, and in four salts with nearly degenerate d orbitals Fe's Mössbauer splittings were mostly 1.6 to 3 times too large."}, "notes": ["The gradients are for atoms at rest. Vzz is the tensor's principal value of largest size. A coupling is the size of eQVzz/h, for the isotope's tabulated quadrupole moment Q (Stone, IAEA, INDC(NDS)-0833, 2021). A site's number counts its element's sites in the structure's order.", "The gradients are those of the magnetic state, whose order, uneven filling of the orbitals or slight distortion can give a site a gradient or an asymmetry that the structure's symmetry forbids. Where it makes a site's atoms differ, the largest is given. An NQR line leaves out the hyperfine field of that order, which would split it.", "The remaining notes are on the crystal's structure and ground state.", "r²SCAN can give a metal moments that are too large, or that the real one lacks, and can choose the wrong order."], "caution": "Some of these results are doubtful; see the notes after them.", "values": {"sites": {"Ti": {"Vzz_1e21_V_per_m2": 4.74, "asymmetry": 0.13, "isotope": "49Ti", "quadrupole_coupling_size_MHz": 28.3, "highest_NQR_line_MHz": 6.06}, "Mn": {"Vzz_1e21_V_per_m2": -4.19, "asymmetry": 0.11, "Vzz_axis": "towards a neighbouring C", "isotope": "55Mn", "quadrupole_coupling_size_MHz": 33.4, "highest_NQR_line_MHz": 10.0}, "C1": {"Vzz_1e21_V_per_m2": 0.46, "asymmetry": 0.44}, "C2": {"Vzz_1e21_V_per_m2": -0.59, "asymmetry": 0.47}}}, "structure": {"cell": {"a": 10.034, "b": 3.005, "c": 5.054, "beta": 103.86}, "sites": [["Ti", "4i", 0.3787, 0, 0.1326], ["Mn", "4i", 0.1377, 0, 0.3551], ["C", "2a", 0, 0, 0], ["C", "4i", 0.2476, 0, 0.7423]], "relaxed_in": "r²SCAN", "starting_structure": "a calculated one from the Alexandria database"}, "ground_state": {"method": "r²SCAN", "program": "dft", "energy_above_hull_meV_per_atom": 54, "magnetic_order": "antiferromagnetic"}, "notes_on_the_results": {"notes": ["By Löwdin's projections, Mn's d orbitals hold 5.60 electrons, and dxy + dx²−y² − (dxz + dyz)/2 − dz² is +0.10, with z along the axis of Vzz. These counts move charge from anions to cations, so they compare only between sites with like neighbours, and to about 0.03 electron. A positive imbalance makes Vzz more positive, but uneven p orbitals, which aren't counted, often outweigh it.", "At Ti, C1 and C2, a coarser mesh of k-points may change the gradient by up to a quarter, or by 0.04 × 10²¹ V/m² where it is small.", "The remaining notes are on the crystal's structure and ground state.", "In its magnetic order, a distortion strains the crystal by up to 0.6% and shifts atoms by up to 0.04 Å, which is averaged out in the structure that is given."]}, "run_times": {"this_property": ["r²SCAN single point with electric field gradients, 2 runs (14 atoms, spin-polarised): 86 s (630 k-points) and 2.7 min (1,320 k-points) on 16 vCPUs (AMD EPYC).", "r²SCAN single point (14 atoms, 630 k-points, spin-polarised): 1.8 min on 16 vCPUs (AMD EPYC).", "Together these used 96 vCPU-minutes."]}}